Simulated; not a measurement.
{"formula": "Na2Pb3UTe6", "space_group": "C2/m", "property": "refractive index and optical absorption", "method": {"name": "r²SCAN+rVV10 by independent particles, moved to HSE06's gap, without excitons, local fields, phonons or spin–orbit coupling", "program": "dft", "known_error": "We have no test on magnets, and in our tests on 54 other crystals with direct gaps over 1.2 eV, it missed the refractive index measured below the gap by 3% on average."}, "notes": ["Spin–orbit coupling, which is left out, splits a partly filled f shell, and may change the gap and this spectrum markedly.", "The onsets share the error of HSE06's gap. We have no test on such magnets, and in our tests on four magnetic dioxides of actinides HSE06 missed the measured gap by 0.3 eV on average.", "The remaining notes are on the crystal's structure and ground state.", "A partly filled 5f shell has several states in r²SCAN, and a calculation can end in one that is up to 0.1 eV per atom above the lowest, with another gap and another ranking of the magnetic orders.", "The ground state's moments on uranium are the spins alone, without the orbital moments that spin–orbit coupling brings. The real moments on uranium, and their order, may be quite different, or they may vanish.", "With moments on an open 5f shell, the gap in r²SCAN+rVV10 was typically one to two thirds of HSE06's in our tests, both without spin–orbit coupling, which may narrow them.", "r²SCAN+rVV10 can choose the wrong magnetic order, or give one to a crystal that really has none."], "caution": "Some of these results are doubtful; see the notes after them.", "values": {"refractive_index_at_long_wavelengths": 3.11, "electronic_permittivity": 9.69, "refractive_index_at_589_nm": 3.67, "refractive_index_at_589_nm_by_polarisation": {"at 15° from a": 3.56, "along b": 3.6, "at 34° from c": 3.84}, "birefringence_at_long_wavelengths": 0.151, "birefringence_at_589_nm": 0.283, "abbe_number": null, "onset_of_direct_absorption_at_1_per_μm_eV": 1.57, "onset_above_band_gap_eV": 0.22, "onset_of_direct_absorption_at_10_per_μm_eV": 2.38, "direct_absorption_at_589_nm_per_μm": 5.4, "efficiency_of_an_ideal_solar_cell_0.5_μm_thick_by_direct_absorption_percent": 25.3}, "structure": {"cell": {"a": 7.847, "b": 13.521, "c": 7.936, "beta": 109.09}, "sites": [["Na", "4g", 0, 0.1672, 0], ["Pb", "2c", 0, 0, 0.5], ["Pb", "4h", 0, 0.3364, 0.5], ["U", "2b", 0, 0.5, 0], ["Te", "4i", 0.261, 0, 0.2479], ["Te", "8j", 0.2388, 0.3409, 0.2373]], "relaxed_in": "r²SCAN+rVV10", "starting_structure": "a calculated one from the Alexandria database"}, "ground_state": {"method": "r²SCAN+rVV10", "program": "dft", "energy_above_hull_meV_per_atom": 13, "magnetic_order": "antiferromagnetic"}, "notes_on_the_results": {"notes": ["Every transition is moved up by 0.77 eV, which makes the least direct gap 1.52 eV, as in HSE06. The band gap in HSE06 is 1.35 eV, and without phonons nothing is absorbed between the two.", "The transition across r²SCAN+rVV10's least direct gap is forbidden or nearly so: its Kane energy 2|p|²/m is under 0.01 eV. The first transition at that point whose mean Kane energy is 1 eV or more lies 1.14 eV higher.", "Some polarisation reaches 1 per μm at 1.54 eV, and at 1.75 eV all of them do, a spread of 0.20 eV. The first polarisation lies at 46° from c and the last at 11° from a, 74° apart.", "Up to 9 eV, the mean ε₂, smoothed by 0.1 eV, has a peak of 25 at 4.2 eV.", "Light of 589 nm lies above the direct gap, so the index there is the real part of a complex one, which we haven't tested and which can change fast with the wavelength. The mean index rises by 0.2286 from 656 to 486 nm, for an Abbe number of 11.7, which doesn't count, since the crystal absorbs at or near those wavelengths.", "Sunlight (AM1.5G) offers 34.6 mA/cm² above the band gap of 1.35 eV, of which a film 500 nm thick on a mirror, with no reflection at its front, absorbs 26.2 by direct transitions. With only the radiative loss of a perfect absorber with that gap, a film's efficiency would be 25.3%. That is as uncertain as the absorption near the edge.", "The shift exceeds the gap that it corrects, so the strength of the absorption near the edge is uncertain. Where that absorption is strong, the index is uncertain too, even at long wavelengths. In a magnet one shift for all transitions is crude, and those within an ion's own shell, which colour many such crystals, are missing. With Pb and uranium, spin–orbit coupling could lower the edge by anything from almost nothing to about 1.2 eV, and no value from this spectrum is corrected for that. If p, d or f levels of Pb, uranium and Te form a band edge, spin–orbit coupling mixes them, which can brighten a weak or forbidden transition, though not one that parity forbids, and can shrink the spread between polarisations. r²SCAN+rVV10 misplaces the f levels of uranium, so the transitions from or to them are unreliable.", "The remaining notes are on the crystal's structure and ground state.", "The spins lie 7.8 Å or more apart and hardly couple, so they would be paramagnetic at all but the lowest temperatures.", "The ground state's band edges weren't searched for again with spin–orbit coupling, so its gap with that may be too wide."]}, "run_times": {"this_property": ["HSE06 single point with band energies, 2 runs (24 atoms, 12 k-points, bands at 4 k-points, spin-polarised): 38 to 43 min each on 32 vCPUs (Intel Xeon).", "PBEsol+U single point, 2 runs (24 atoms, 4 k-points, spin-polarised): 32 s to 4.8 min each on 4 vCPUs (Intel Xeon).", "PBEsol+U search for the lowest filling of the orbitals (24 atoms, 4 k-points, spin-polarised, light settings): 8.9 min on 4 vCPUs (Intel Xeon).", "r²SCAN+rVV10 single point with independent-particle optics, with its SCF unconverged, 2 runs (24 atoms, 72 k-points, 161 empty bands, spin-polarised): 14 to 16 min each on 16 vCPUs (Intel Xeon).", "r²SCAN+rVV10 single point with independent-particle optics (24 atoms, 72 k-points, 161 empty bands, k·p interpolation between the k-points, spin-polarised): 94 min on 32 vCPUs (Intel Xeon).", "r²SCAN+rVV10 single point with independent-particle optics (24 atoms, 72 k-points, 1 k-point for the optics, 64 empty bands, spin-polarised): 58 min on 16 vCPUs (Intel Xeon).", "Together these used 118 vCPU-hours."]}}